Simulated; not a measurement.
{"formula": "C15H14N4O4", "space_group": "P-1", "property": "electric field gradients and quadrupole couplings", "method": {"name": "r²SCAN+rVV10", "program": "dft", "known_error": "In our tests on 74 crystals, 83 quadrupole couplings of various elements lay typically 10% from the measured ones, and within 25% four times in five, though small ones can be far off."}, "notes": ["The gradients are for atoms at rest. Vzz is the tensor's principal value of largest size. A coupling is the size of eQVzz/h, for the isotope's tabulated quadrupole moment Q (Stone, IAEA, INDC(NDS)-0833, 2021). A site's number counts its element's sites in the structure's order.", "Our tests had no ²H, and no ¹⁴N in a molecule. Where water or a CH₃, NH₃ or NH₄ group turns, a measured coupling is an average, and can be far smaller."], "caution": "Some of these results are doubtful; see the notes after them.", "values": {"sites": {"C1": {"Vzz_1e21_V_per_m2": 2.99, "asymmetry": 0.1}, "C2": {"Vzz_1e21_V_per_m2": 2.87, "asymmetry": 0.19}, "C3": {"Vzz_1e21_V_per_m2": 3.23, "asymmetry": 0.04}, "C4": {"Vzz_1e21_V_per_m2": 2.72, "asymmetry": 0.17}, "C5": {"Vzz_1e21_V_per_m2": 2.82, "asymmetry": 0.21}, "C6": {"Vzz_1e21_V_per_m2": 2.68, "asymmetry": 0.52}, "C7": {"Vzz_1e21_V_per_m2": 3.26, "asymmetry": 0.35}, "C8": {"Vzz_1e21_V_per_m2": 2.73, "asymmetry": 0.34}, "C9": {"Vzz_1e21_V_per_m2": 3.99, "asymmetry": 0.32}, "C10": {"Vzz_1e21_V_per_m2": -0.82, "asymmetry": 0.6}, "C11": {"Vzz_1e21_V_per_m2": -2.61, "asymmetry": 0.91}, "C12": {"Vzz_1e21_V_per_m2": 3.7, "asymmetry": 0.28}, "C13": {"Vzz_1e21_V_per_m2": 2.56, "asymmetry": 0.91}, "C14": {"Vzz_1e21_V_per_m2": 2.23, "asymmetry": 0.76}, "C15": {"Vzz_1e21_V_per_m2": 1.06, "asymmetry": 0.29}, "H1": {"Vzz_1e21_V_per_m2": 2.88, "asymmetry": 0.05, "isotope": "2H", "quadrupole_coupling_size_MHz": 0.199, "highest_NQR_line_MHz": 0.152}, "H2": {"Vzz_1e21_V_per_m2": 2.93, "asymmetry": 0.06, "isotope": "2H", "quadrupole_coupling_size_MHz": 0.202, "highest_NQR_line_MHz": 0.155}, "H3": {"Vzz_1e21_V_per_m2": 2.92, "asymmetry": 0.05, "isotope": "2H", "quadrupole_coupling_size_MHz": 0.202, "highest_NQR_line_MHz": 0.154}, "H4": {"Vzz_1e21_V_per_m2": 2.55, "asymmetry": 0.06, "isotope": "2H", "quadrupole_coupling_size_MHz": 0.176, "highest_NQR_line_MHz": 0.135}, "H5": {"Vzz_1e21_V_per_m2": 2.83, "asymmetry": 0.06, "isotope": "2H", "quadrupole_coupling_size_MHz": 0.196, "highest_NQR_line_MHz": 0.15}, "H6": {"Vzz_1e21_V_per_m2": 2.85, "asymmetry": 0.07, "isotope": "2H", "quadrupole_coupling_size_MHz": 0.197, "highest_NQR_line_MHz": 0.151}, "H7": {"Vzz_1e21_V_per_m2": 3.14, "asymmetry": 0.18, "isotope": "2H", "quadrupole_coupling_size_MHz": 0.217, "highest_NQR_line_MHz": 0.172}, "H8": {"Vzz_1e21_V_per_m2": 2.79, "asymmetry": 0.03, "isotope": "2H", "quadrupole_coupling_size_MHz": 0.192, "highest_NQR_line_MHz": 0.146}, "H9": {"Vzz_1e21_V_per_m2": 2.77, "asymmetry": 0.03, "isotope": "2H", "quadrupole_coupling_size_MHz": 0.191, "highest_NQR_line_MHz": 0.145}, "H10": {"Vzz_1e21_V_per_m2": 2.81, "asymmetry": 0.02, "isotope": "2H", "quadrupole_coupling_size_MHz": 0.194, "highest_NQR_line_MHz": 0.147}, "H11": {"Vzz_1e21_V_per_m2": 2.59, "asymmetry": 0.0, "isotope": "2H", "quadrupole_coupling_size_MHz": 0.179, "highest_NQR_line_MHz": 0.135}, "H12": {"Vzz_1e21_V_per_m2": 2.88, "asymmetry": 0.05, "isotope": "2H", "quadrupole_coupling_size_MHz": 0.199, "highest_NQR_line_MHz": 0.152}, "H13": {"Vzz_1e21_V_per_m2": 2.77, "asymmetry": 0.03, "isotope": "2H", "quadrupole_coupling_size_MHz": 0.192, "highest_NQR_line_MHz": 0.145}, "H14": {"Vzz_1e21_V_per_m2": 2.8, "asymmetry": 0.04, "isotope": "2H", "quadrupole_coupling_size_MHz": 0.194, "highest_NQR_line_MHz": 0.147}, "O1": {"Vzz_1e21_V_per_m2": -20.9, "asymmetry": 0.84, "isotope": "17O", "quadrupole_coupling_size_MHz": 12.9, "highest_NQR_line_MHz": 3.51}, "O2": {"Vzz_1e21_V_per_m2": -21.6, "asymmetry": 0.75, "isotope": "17O", "quadrupole_coupling_size_MHz": 13.3, "highest_NQR_line_MHz": 3.68}, "O3": {"Vzz_1e21_V_per_m2": -22.4, "asymmetry": 0.66, "isotope": "17O", "quadrupole_coupling_size_MHz": 13.9, "highest_NQR_line_MHz": 3.88}, "O4": {"Vzz_1e21_V_per_m2": -21.7, "asymmetry": 0.75, "isotope": "17O", "quadrupole_coupling_size_MHz": 13.4, "highest_NQR_line_MHz": 3.69}, "N1": {"Vzz_1e21_V_per_m2": -1.99, "asymmetry": 0.51, "Vzz_axis": "at 59° to its shortest bond (to O)", "isotope": "14N", "quadrupole_coupling_size_MHz": 0.981, "highest_NQR_line_MHz": 0.86}, "N2": {"Vzz_1e21_V_per_m2": -8.12, "asymmetry": 0.64, "Vzz_axis": "at 89° to the line to its nearest atom, an H", "isotope": "14N", "quadrupole_coupling_size_MHz": 4.01, "highest_NQR_line_MHz": 3.65}, "N3": {"Vzz_1e21_V_per_m2": -2.11, "asymmetry": 0.2, "Vzz_axis": "at 60° to its shortest bond (to O)", "isotope": "14N", "quadrupole_coupling_size_MHz": 1.04, "highest_NQR_line_MHz": 0.833}, "N4": {"Vzz_1e21_V_per_m2": -11.1, "asymmetry": 0.44, "Vzz_axis": "at 40° to its shortest bond (to C)", "isotope": "14N", "quadrupole_coupling_size_MHz": 5.47, "highest_NQR_line_MHz": 4.69}}}, "structure": {"cell": {"a": 7.555, "b": 9.164, "c": 10.042, "alpha": 97.06, "beta": 93.96, "gamma": 97.71}, "sites": [["C", "2i", 0.0371, 0.2297, 0.2928], ["C", "2i", 0.0284, 0.6394, 0.6634], ["C", "2i", 0.0347, 0.9024, 0.6644], ["C", "2i", 0.1641, 0.6408, 0.5767], ["C", "2i", 0.1712, 0.9038, 0.5781], ["C", "2i", 0.2372, 0.7731, 0.5334], ["C", "2i", 0.3087, 0.6744, 0.3095], ["C", "2i", 0.3242, 0.2906, 0.956], ["C", "2i", 0.3491, 0.7513, 0.9204], ["C", "2i", 0.3837, 0.7715, 0.4371], ["C", "2i", 0.3898, 0.3779, 0.0821], ["C", "2i", 0.419, 0.1848, 0.895], ["C", "2i", 0.4191, 0.8351, 0.0435], ["C", "2i", 0.4428, 0.6481, 0.8596], ["C", "2i", 0.4436, 0.2708, 0.5004], ["H", "2i", 0.0159, -0.0044, 0.3015], ["H", "2i", 0.0248, 0.4647, 0.3037], ["H", "2i", 0.1427, 0.2286, 0.2252], ["H", "2i", 0.1846, 0.6998, 0.2603], ["H", "2i", 0.2128, 0.5378, 0.5419], ["H", "2i", 0.2253, 1.0072, 0.5438], ["H", "2i", 0.1853, 0.5037, 0.1027], ["H", "2i", 0.2219, 0.7697, 0.8742], ["H", "2i", 0.3416, 0.2729, 0.5723], ["H", "2i", 0.3647, 0.1202, 0.8001], ["H", "2i", 0.411, 0.8845, 0.41], ["H", "2i", 0.3909, 0.5836, 0.7644], ["H", "2i", 0.3919, 0.1911, 0.4122], ["H", "2i", 0.4673, 0.3805, 0.4677], ["O", "2i", 0.058, 0.3849, 0.9432], ["O", "2i", 0.1278, 0.2536, 0.7653], ["O", "2i", 0.1676, 0.9501, 0.0557], ["O", "2i", 0.3832, 0.017, 0.2149], ["N", "2i", 0.1606, 0.3099, 0.8834], ["N", "2i", 0.3055, 0.4843, 0.1445], ["N", "2i", 0.3167, 0.9411, 0.1088], ["N", "2i", 0.3858, 0.5659, 0.2617]], "relaxed_in": "r²SCAN+rVV10", "starting_structure": "a measured one from the Crystallography Open Database"}, "ground_state": {"method": "r²SCAN+rVV10", "program": "dft", "energy_above_hull_meV_per_atom": 407, "magnetic_order": "none"}, "notes_on_the_results": {"notes": ["By Löwdin's projections, N2's p orbital along the axis of Vzz holds 1.56 electrons, and the two across it 1.18 each on average; N3's p orbital along the axis of Vzz holds 1.13 electrons, and the two across it 1.07 each on average; N4's p orbital along the axis of Vzz holds 1.57 electrons, and the two across it 1.10 each on average. These counts move charge from anions to cations, so they compare only between sites with like neighbours, and to about 0.03 electron. In our tests such counts followed large changes of a gradient, but not always those of about 10%.", "Where the asymmetry is near 1, Vzz's sign and axis say little.", "The remaining notes are on the crystal's structure and ground state.", "Its volume ends 8% smaller than in the measured structure from which it began. The calculation leaves out thermal and zero-point expansion.", "In our tests on crystals of molecules, so narrow a gap in r²SCAN+rVV10 was typically 25 to 40% narrower than HSE06's, which may itself be too narrow."]}, "run_times": {"this_property": ["r²SCAN+rVV10 single point with electric field gradients (74 atoms, 60 k-points): 64 s on 16 vCPUs (Intel Xeon).", "r²SCAN+rVV10 single point (74 atoms, 60 k-points): 76 s on 16 vCPUs (Intel Xeon).", "Together these used 37 vCPU-minutes."]}}